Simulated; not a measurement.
{"formula": "RhTe6Br3", "space_group": "R-3c", "property": "surface energy and band edges", "of": {"face": "(0 2 -2 1)", "termination": "Br, with Te at 1.01 Å, half a plane of Te at 1.26 Å, half a plane of Te at 1.88 Å, Br at 2.68 Å, RhBr at 2.89 Å and Te at 3.69 Å beneath it as cut"}, "method": {"name": "r²SCAN+rVV10 on a slab", "program": "dft"}, "notes": ["The cut isn't flat, but goes round some atoms.", "The cut breaks 5.2 Te–Te (2.88 Å) bonds per nm², for the two new faces together.", "The slab is bare and stoichiometric. A learned potential (PET-OMat) chose its cut and starting positions, from which r²SCAN+rVV10 relaxed it, with its middle held.", "The values leave out spin–orbit coupling.", "The remaining notes are on the crystal's structure and ground state.", "In our tests on compounds of Rh, Ir, Pd, Pt or Au with oxygen or a halogen, the gap in r²SCAN+rVV10 was typically 30 to 50% narrower than HSE06's, which may itself be too wide.", "With spin–orbit coupling a gap in r²SCAN+rVV10 is usually too narrow, so it needn't be nearer the real one than the gap without."], "caution": "Some of these results are doubtful; see the notes after them.", "values": {"surface_energy_J_per_m2": null, "ionisation_energy_eV": null, "electron_affinity_eV": null}, "structure": {"cell": {"a": 14.77, "c": 9.807}, "sites": [["Rh", "6a", 0, 0, 0.25], ["Te", "36f", 0.0742, 0.1718, 0.0942], ["Br", "18e", 0.7304, 0, 0.25]], "relaxed_in": "r²SCAN+rVV10", "starting_structure": "a calculated one from the Materials Project", "slab": {"atoms": 60, "thickness_A": 16.1, "surface_cell": {"a": 10.75, "b": 10.75, "gamma": 93.2}}}, "ground_state": {"method": "r²SCAN+rVV10", "program": "dft", "energy_above_hull_meV_per_atom": 0, "magnetic_order": "none"}, "notes_on_the_results": {"notes": ["More than 3.5 Å below the face, neighbouring atoms move 0.5 Å against each other as the slab relaxes, so it may no longer be a piece of this crystal. So its figures are unreliable, and none is given as a value.", "The remaining notes are on the crystal's structure and ground state.", "The ground state's band edges weren't searched for again with spin–orbit coupling, so its gap with that may be too wide."], "on_the_method": {"known_error": "None applies, since it gives no value."}}, "run_times": {"this_property": ["The learned potential PET-OMat, first guess at the structure, which DFT may not use (20 atoms): 11 s on 4 vCPUs (AMD EPYC).", "The learned potential PET-OMat, screening and relaxations of candidate slabs, 4 runs: from 87 s (at most 128 atoms, 1 face) to 7.7 min (at most 128 atoms, 14 faces) on 16 vCPUs (Intel Xeon), summing to 14 min.", "r²SCAN+rVV10 relaxation in a fixed cell, 8 runs (cell with vacuum): from 39 s (40 atoms, 4 k-points, 5 steps) to 5.4 min (60 atoms, 9 k-points, 7 steps) on 16 vCPUs (Intel Xeon), summing to 16 min.", "r²SCAN+rVV10 single point, 12 runs: from 18 s (20 atoms, 63 k-points) to 2.1 min (100 atoms, 6 k-points, cell with vacuum) on 16 vCPUs (Intel Xeon), summing to 9.5 min.", "r²SCAN+rVV10 single point, 3 runs (20 atoms): from 18 s (20 k-points) to 36 s (36 k-points) on 4 vCPUs (Intel Xeon), summing to 82 s.", "r²SCAN+rVV10 single point with band energies, 4 runs (cell with vacuum): from 90 s (60 atoms, 9 k-points, bands at 14 k-points) to 6.4 min (100 atoms, 6 k-points, bands at 12 k-points) on 16 vCPUs (Intel Xeon), summing to 13 min.", "r²SCAN+rVV10 single point with band energies (20 atoms, 3×3×3 k-mesh, bands at 1 k-point): 11 s on 4 vCPUs (Intel Xeon).", "HSE06 single point with band energies (20 atoms, 3×3×3 k-mesh, bands at 2 k-points): 1.8 min on 16 vCPUs (Intel Xeon).", "HSE06 single point, 3 runs (cell with vacuum): from 2.9 min (40 atoms, 4 k-points) to 5.8 min (60 atoms, 2 k-points) on 16 vCPUs (Intel Xeon), summing to 14 min.", "Together these used 18 vCPU-hours.", "These runs were for 4 cuts of its faces together."]}}